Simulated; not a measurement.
{"material": "amorphous Si₅₅Al₃₁Zr₉B₅ oxynitride with 46% N", "family": "silicate glasses and oxynitrides", "design": {"base": "Si", "second": "Al", "second_percent": 31, "third": "Zr", "third_percent": 9, "fourth": "B", "fourth_percent": 5, "nitrogen": 46}, "nominal_atomic_percent": {"Al": 12.5, "B": 2.02, "N": 27.45, "O": 32.22, "Si": 22.18, "Zr": 3.63}, "method": "One cell of this glass, which learned potentials quenched from the melt and DFT then relaxed. One cell's values scatter about the glass's. Springs kept the hot anions from pairing. So fast a quench leaves more disorder than a real glass has, and the composition may really crystallise or unmix. VASP then calculated the cells in r²SCAN+rVV10 at one k-point, without spin. A cell counts as relaxed if no force is over 0.15 eV/Å. A learned potential proposes how the ions follow a strain or a field, and directions in which it slides are pinned. That can leave one cell's modulus a fifth too high. The moduli are Voigt's averages, an upper bound. Neighbours are counted within 1.32 times the cation's usual distance to its three nearest anions, and their means are over the cations. The mean bond length averages each kind of bond's median. The formation energy is from the elements' crystals and molecules, whose runs had their own cutoff and k-meshes, with no correction. The electrons' responses are plain r²SCAN's. The spectrum is of independent electrons on a finer mesh, with the empty bands raised by HSE06's shift. Tauc's line is fitted where α is 30,000 to 200,000 per cm, and no gap is given where it ends well below the cells' lowest transitions. The index is at 633 nm, from ε∞ in a finite field, with that spectrum's dispersion.", "check_against_measurements": {"summary": "Against measurements on dense films and bulk glasses of oxides and oxynitrides, this method's mean error, and its root-mean-square error in a change, were: density 1% low and 5% (45 cases); Young's modulus 18% low and 21% (29 cases); index 1% high and 3% (34 cases); dielectric constant κ 3% low and 37% (76 cases); Tauc gap 13% low and 23% (31 cases, and 1 with no value). Over amorphous materials of all sorts, they were 1% high and 2% for 50 bond lengths, and 1% high and 13% for 53 coordination numbers. No formation energy or thermal conductivity was compared.", "properties": {"density": {"bar": "met", "least_change_taken_as_resolved": "12%"}, "Young's modulus": {"bar": "missed, with an error in a change of 21% (23% among films), against a bar of 11% and 64% for predicting no change", "least_change_taken_as_resolved": "26%"}, "refractive index": {"bar": "missed, with an error in a change of 4.1% among films, against a bar of 3.5% and 19% for predicting no change", "least_change_taken_as_resolved": "7%"}, "dielectric constant κ": {"bar": "missed, with an error in a change of 37% (45% among films), against a bar of 15% and 90% for predicting no change", "least_change_taken_as_resolved": "45%"}, "Tauc gap": {"bar": "missed, with an error in a change of 23%, against a bar of 9% and 39% for predicting no change", "least_change_taken_as_resolved": "26%"}, "mean bond length": {"bar": "missed, with an error in a change of 2.7% among films, against a bar of 2% and 22% for predicting no change", "least_change_taken_as_resolved": "4%"}, "mean coordination number": {"bar": "missed, with an error in a change of 13% (15% among films), against a bar of 10% and 69% for predicting no change", "least_change_taken_as_resolved": "17%"}}}, "caution": "Some of these results are doubtful; see the notes after them.", "atoms_in_the_cell": {"Al": 13, "B": 2, "N": 27, "O": 32, "Si": 22, "Zr": 3}, "density_g_per_cm3": 3.187, "youngs_modulus_gpa": 154.958, "mean_coordination": 4.275, "mean_bond_length_angstrom": 1.787, "formation_energy_ev_per_atom": -2.134, "static_dielectric_constant": 9.711, "refractive_index": 1.876, "tauc_gap_ev": 3.876, "bulk_modulus_gpa": 112.905, "shear_modulus_gpa": 60.947, "electronic_dielectric_constant": 3.429, "hse06_gap_between_levels_at_gamma_ev": 4.123, "failures": [], "structure_from_the_learned_potential": {"cubic_cell_side_angstrom": 10.402, "positions_angstrom": {"Al": [[8.983, 0.828, 8.322], [3.073, 10.192, 8.11], [1.586, 2.343, 9.03], [6.64, 1.437, 1.074], [6.01, 5.065, 2.602], [8.987, 6.971, 5.789], [3.071, 5.541, 5.22], [7.837, 9.07, 10.14], [4.764, 6.466, 7.6], [8.035, 4.629, 4.794], [9.011, 1.577, 3.337], [6.157, 7.575, 4.46], [10.055, 8.311, 3.038]], "B": [[4.283, 1.57, 5.255], [3.416, 2.588, 6.684]], "N": [[7.367, 0.999, 2.849], [1.753, 4.312, 5.009], [6.645, 10.0, 0.725], [9.456, 8.441, 4.85], [10.054, 0.719, 4.487], [1.882, 3.97, 9.954], [0.977, 5.306, 7.478], [5.07, 2.33, 1.382], [8.09, 7.189, 10.278], [0.714, 6.428, 9.959], [9.489, 4.558, 0.671], [3.564, 5.731, 8.803], [4.966, 2.436, 6.299], [2.815, 3.224, 7.76], [7.198, 3.976, 6.336], [4.968, 0.242, 7.948], [5.711, 3.238, 8.703], [9.165, 10.229, 9.823], [4.949, 1.074, 4.114], [2.931, 1.737, 5.632], [10.059, 2.213, 9.416], [5.307, 8.225, 6.129], [6.468, 5.985, 8.136], [6.498, 9.067, 3.5], [0.984, 4.275, 2.212], [9.158, 7.014, 7.65], [3.337, 0.179, 2.021]], "O": [[8.378, 4.252, 8.686], [9.659, 10.395, 6.904], [2.925, 7.055, 5.94], [3.139, 5.423, 3.398], [2.764, 9.6, 6.475], [2.918, 9.582, 9.832], [4.455, 8.089, 8.466], [8.949, 3.463, 3.494], [4.631, 5.115, 5.981], [9.628, 5.257, 5.432], [4.777, 5.139, 1.318], [0.073, 2.856, 6.473], [5.213, 6.542, 3.27], [7.41, 1.381, 7.862], [9.712, 6.786, 2.203], [1.614, 0.829, 8.065], [3.057, 2.755, 3.061], [7.059, 8.645, 8.391], [1.457, 7.92, 8.2], [1.08, 0.5, 0.708], [6.196, 4.036, 4.045], [3.61, 8.843, 4.12], [9.792, 1.975, 1.739], [7.526, 5.475, 2.033], [7.483, 0.175, 5.432], [1.354, 8.705, 2.743], [7.711, 2.554, 0.266], [3.681, 7.92, 1.71], [2.508, 6.025, 1.083], [8.958, 9.328, 2.087], [3.071, 1.727, 10.062], [7.468, 6.41, 4.918]], "Si": [[3.608, 8.492, 5.689], [6.47, 0.246, 4.138], [7.742, 7.002, 8.61], [8.87, 3.384, 9.926], [2.292, 4.711, 8.422], [9.087, 10.005, 5.381], [10.02, 0.959, 0.263], [4.151, 1.595, 2.608], [6.912, 4.343, 7.989], [2.135, 4.036, 3.394], [2.659, 0.386, 0.488], [0.327, 6.733, 8.312], [8.679, 6.176, 1.124], [2.91, 9.044, 2.692], [5.703, 3.897, 5.629], [3.837, 6.301, 2.115], [5.569, 9.048, 7.707], [0.479, 4.398, 6.125], [5.846, 1.722, 7.804], [9.851, 3.655, 2.1], [7.387, 9.694, 2.198], [1.13, 5.119, 0.605]], "Zr": [[4.259, 3.547, 10.202], [2.631, 7.427, 9.794], [0.959, 1.123, 6.058]]}}, "structure_relaxed_by_dft": {"cubic_cell_side_angstrom": 10.392, "positions_angstrom": {"Al": [[8.981, 0.823, 8.309], [3.057, 10.137, 8.117], [1.587, 2.339, 9.026], [6.633, 1.443, 1.071], [5.994, 5.019, 2.57], [8.987, 6.957, 5.775], [3.068, 5.541, 5.213], [7.823, 9.066, 10.121], [4.759, 6.479, 7.592], [8.026, 4.624, 4.792], [9.001, 1.582, 3.343], [6.152, 7.559, 4.435], [10.049, 8.297, 3.031]], "B": [[4.268, 1.578, 5.248], [3.415, 2.593, 6.68]], "N": [[7.357, 1.004, 2.85], [1.744, 4.32, 5.004], [6.639, 9.998, 0.722], [9.47, 8.425, 4.841], [10.044, 0.724, 4.496], [1.887, 3.972, 9.941], [0.988, 5.317, 7.471], [5.072, 2.344, 1.39], [8.084, 7.189, 10.262], [0.708, 6.442, 9.953], [9.493, 4.559, 0.658], [3.567, 5.739, 8.793], [4.972, 2.428, 6.292], [2.848, 3.21, 7.785], [7.192, 3.968, 6.328], [4.952, 0.251, 7.946], [5.713, 3.237, 8.693], [9.154, 10.214, 9.808], [4.942, 1.076, 4.117], [2.919, 1.766, 5.619], [10.054, 2.205, 9.407], [5.299, 8.201, 6.129], [6.462, 5.986, 8.116], [6.493, 9.059, 3.494], [0.974, 4.272, 2.209], [9.152, 7.016, 7.634], [3.325, 0.183, 2.035]], "O": [[8.374, 4.258, 8.679], [9.647, 10.363, 6.905], [2.91, 7.051, 5.938], [3.126, 5.43, 3.39], [2.766, 9.607, 6.454], [2.914, 9.572, 9.843], [4.428, 8.108, 8.453], [8.932, 3.469, 3.497], [4.622, 5.106, 5.975], [9.616, 5.244, 5.434], [4.752, 5.124, 1.294], [0.103, 2.849, 6.491], [5.219, 6.516, 3.246], [7.411, 1.38, 7.849], [9.686, 6.766, 2.216], [1.621, 0.818, 8.072], [3.059, 2.768, 3.059], [7.046, 8.639, 8.385], [1.469, 7.942, 8.203], [1.063, 0.478, 0.729], [6.183, 4.022, 4.033], [3.621, 8.818, 4.114], [9.778, 1.977, 1.741], [7.507, 5.435, 1.987], [7.478, 0.161, 5.434], [1.362, 8.678, 2.744], [7.709, 2.56, 0.273], [3.693, 7.916, 1.702], [2.487, 6.034, 1.09], [8.956, 9.322, 2.088], [3.059, 1.724, 10.077], [7.469, 6.404, 4.896]], "Si": [[3.604, 8.48, 5.685], [6.464, 0.247, 4.139], [7.739, 6.995, 8.593], [8.87, 3.376, 9.91], [2.301, 4.707, 8.409], [9.087, 9.983, 5.376], [10.004, 0.95, 0.268], [4.149, 1.6, 2.61], [6.907, 4.343, 7.978], [2.122, 4.041, 3.392], [2.644, 0.384, 0.504], [0.331, 6.745, 8.303], [8.667, 6.169, 1.112], [2.919, 9.032, 2.689], [5.699, 3.887, 5.621], [3.834, 6.293, 2.106], [5.562, 9.051, 7.7], [0.483, 4.397, 6.13], [5.846, 1.723, 7.795], [9.828, 3.663, 2.098], [7.382, 9.69, 2.196], [1.116, 5.114, 0.594]], "Zr": [[4.242, 3.531, 10.177], [2.629, 7.423, 9.799], [0.976, 1.102, 6.058]]}}, "notes_on_the_results": {"known_limit": "Over the 6 cells of amorphous Si₅₅Al₃₁Zr₉B₅ oxynitride with 46% N, 2 of the 12 B atoms have only two neighbours. The learned potential's fast quench often leaves such atoms, so boron's coordination here, and the properties that depend on it, needn't be a real glass's."}, "run_times": ["melt and quench on the learned potential PET-MAD-S 1.6 (with VASP's single points, to correct its pressure), 6 runs (99 to 104 atoms): 5,063 to 6,359 s each on 4 vCPUs (AMD EPYC).", "r²SCAN+rVV10 relaxation in VASP, 6 runs (99 to 104 atoms): 227 to 401 s each on 16 vCPUs (AMD EPYC, Intel Xeon).", "r²SCAN response to a field in VASP, 4 runs (99 to 104 atoms): 721 to 1,090 s each on 16 vCPUs (AMD EPYC, Intel Xeon).", "r²SCAN+rVV10 force constants in VASP, 4 runs (99 to 104 atoms): 433 to 646 s each on 16 vCPUs (AMD EPYC).", "r²SCAN+rVV10 elastic constants in VASP, 6 runs (99 to 104 atoms): 557 to 1,049 s each on 16 vCPUs (AMD EPYC, Intel Xeon).", "HSE06 levels in VASP, 4 runs (99 to 104 atoms): 99 to 155 s each on 16 vCPUs (AMD EPYC, Intel Xeon).", "r²SCAN optical spectrum in VASP, 4 runs (99 to 104 atoms): 427 to 530 s each on 16 vCPUs (AMD EPYC, Intel Xeon)."]}